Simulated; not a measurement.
{"material": "amorphous P₂Zr₂O₉ on Si", "family": "amorphous insulators on silicon, germanium and other cubic channels", "design": {"channel": "Si", "host": "P", "guest": "Zr", "share": 0.5, "nitrogen": 0}, "what": "one periodic stack of amorphous P₂Zr₂O₉ and Si(001), with two interfaces", "formula": "Zr18O97P18Si88", "method": "A stack is periodic, with two abrupt interfaces on Si(001), and has no native oxide, interlayer, hydrogen or fixed charge. The insulator has just enough extra anions to take the electrons of the faces' cut bonds. The insulator was melted and quenched between the faces by the learned potential PET-MAD, with every mass set to 25 u, under restraints that keep the channel whole, its back bonds free of anions, the anions apart and the film unpolarised. Then r²SCAN relaxed it for up to about eight steps at one k-point, with the channel's inner planes held, and lined up the two sides by the potentials at their atoms. The insulator's edges are medians over 6 cells of the glass alone, which PET-MAD quenched and r²SCAN relaxed. They are from PBE0 with 1/ε∞ of exact exchange, in one snapshot of PET-MAD's zero-point and 300 K vibrations. The channel's edges are HSE06's at r²SCAN's lattice, with the valence edge raised as spin–orbit coupling raises r²SCAN's. The code is our DFT code, but for the channel's lattice and spin–orbit shift and the glass's ε∞, which are VASP's.", "check_against_measurements": {"summary": "This method failed its check, against internal photoemission from one group on 12 channels and photoemission from seven groups on silicon. Between channels, a change in the insulator's conduction edge over the channel's valence edge was 0.68 eV off (root mean square), where 0.5 was allowed and predicting no change gives 0.70. A change of insulator was 0.69 eV off for electrons, against 0.64, and 0.87 for holes, against 0.92. Without silica, both were about twice as far off as predicting no change. Against internal photoemission, the conduction edges of insulators other than silica lay 0.5 eV too low on silicon, on average, and 0.5 eV too high on germanium. Barriers for holes were 0.7 eV too high on average, and Al₂O₃'s and HfO₂'s on silicon 0.9 to 2.3 eV too high. Nine of the alloy channels weren't compared, SiGe among them. The channel's gap, which the barrier for electrons subtracts, is unchecked, as are the density, the permittivity and the bonds.", "properties": {}}, "caveats": ["The potential feels no long-range field, and it sets where the ions near the interface end up, and so the interface's dipole. Melting eight pairs again in r²SCAN moved their mean barriers by up to 0.7 eV, and the standard errors leave that out.", "A stack has a gap if r²SCAN gives it over 0.3 eV at its one k-point. The others are averaged in, and the mean is unsound if they are the majority.", "By our own rule, a cell is partly crystallised if its cations' strongest Bragg peak is over half a perfect crystal's. Glassy ones have 0.15 to 0.4 of it, and some lie between.", "The hybrid's gaps of these glasses can miss those of real films by about 2 eV either way. Silica's is 9.9 eV against a measured 8.9 (Afanas'ev and Stesmans, 2000)."], "against_photoemission": "This very pair wasn't compared. In the check's ZrO₂ on Si, the insulator's conduction edge over the channel's valence edge is 0.57 eV below the median of 3 series of measurements (whose values span 1.0 eV), and the barrier for holes is 0.30 eV above the median of 3 series of measurements (whose values span 0.6 eV). This design may miss by another amount.", "this_stack": {"electron_barrier_ev": 2.075, "hole_barrier_ev": 4.421, "r2scan_gap_at_one_k_point_ev": 1.156}, "mean_of_all_stacks": {"electron_barrier_ev": 2.319, "hole_barrier_ev": 4.177, "percent_with_a_gap": 80.0}, "partly_crystallised": false, "strongest_bragg_peak_of_the_cations": 0.355, "mean_atom_of_the_channel_faces": {"bonds_to_insulator_anions": 2.0, "bonds_to_insulator_cations": 0.0, "bonds_along_the_face": 0.0, "share_with_under_four_bonds": 0.0}, "largest_force_left_ev_angstrom": 0.064, "quench_ps": 13.8, "structure_from_learned_potential": {"lattice_angstrom": [[10.88, 0.0, 0.0], [0.0, 10.88, 0.0], [0.0, 0.0, 31.651]], "sites_fractional": [["Si", 0.022, 0.0408, 0.4308], ["Si", 0.2337, 0.2392, 0.4313], ["Si", 0.9737, 0.4907, 0.4275], ["Si", 0.2754, 0.758, 0.4342], ["Si", 0.4723, 0.9806, 0.434], ["Si", 0.7877, 0.2686, 0.4304], ["Si", 0.514, 0.5266, 0.4265], ["Si", 0.7261, 0.7234, 0.4268], ["Si", 0.1261, 0.3823, 0.3884], ["Si", 0.3706, 0.1227, 0.3891], ["Si", 0.1243, 0.8738, 0.3944], ["Si", 0.3756, 0.6323, 0.3838], ["Si", 0.6247, 0.3688, 0.3913], ["Si", 0.8837, 0.1322, 0.3835], ["Si", 0.6225, 0.8804, 0.3894], ["Si", 0.8662, 0.6216, 0.3829], ["Si", 0.0075, 0.2573, 0.3425], ["Si", 0.2453, 0.9963, 0.346], ["Si", 0.0007, 0.7529, 0.3462], ["Si", 0.2506, 0.5019, 0.3439], ["Si", 0.4991, 0.2471, 0.3462], ["Si", 0.7504, 0.0013, 0.3451], ["Si", 0.5038, 0.7568, 0.3431], ["Si", 0.7431, 0.4927, 0.3432], ["Si", 0.125, 0.125, 0.3008], ["Si", 0.375, 0.375, 0.3008], ["Si", 0.125, 0.625, 0.3008], ["Si", 0.375, 0.875, 0.3008], ["Si", 0.625, 0.125, 0.3008], ["Si", 0.875, 0.375, 0.3008], ["Si", 0.625, 0.625, 0.3008], ["Si", 0.875, 0.875, 0.3008], ["Si", 0.0, 0.0, 0.2578], ["Si", 0.25, 0.25, 0.2578], ["Si", 0.0, 0.5, 0.2578], ["Si", 0.25, 0.75, 0.2578], ["Si", 0.5, 0.0, 0.2578], ["Si", 0.75, 0.25, 0.2578], ["Si", 0.5, 0.5, 0.2578], ["Si", 0.75, 0.75, 0.2578], ["Si", 0.125, 0.375, 0.2148], ["Si", 0.375, 0.125, 0.2148], ["Si", 0.125, 0.875, 0.2148], ["Si", 0.375, 0.625, 0.2148], ["Si", 0.625, 0.375, 0.2148], ["Si", 0.875, 0.125, 0.2148], ["Si", 0.625, 0.875, 0.2148], ["Si", 0.875, 0.625, 0.2148], ["Si", 0.0, 0.25, 0.1719], ["Si", 0.25, 0.0, 0.1719], ["Si", 0.0, 0.75, 0.1719], ["Si", 0.25, 0.5, 0.1719], ["Si", 0.5, 0.25, 0.1719], ["Si", 0.75, 0.0, 0.1719], ["Si", 0.5, 0.75, 0.1719], ["Si", 0.75, 0.5, 0.1719], ["Si", 0.125, 0.125, 0.1289], ["Si", 0.375, 0.375, 0.1289], ["Si", 0.125, 0.625, 0.1289], ["Si", 0.375, 0.875, 0.1289], ["Si", 0.625, 0.125, 0.1289], ["Si", 0.875, 0.375, 0.1289], ["Si", 0.625, 0.625, 0.1289], ["Si", 0.875, 0.875, 0.1289], ["Si", 0.0051, 0.9972, 0.087], ["Si", 0.2494, 0.251, 0.0875], ["Si", 0.0029, 0.4983, 0.0849], ["Si", 0.2533, 0.7458, 0.0831], ["Si", 0.5002, 0.9989, 0.0858], ["Si", 0.7497, 0.2508, 0.0853], ["Si", 0.4983, 0.5012, 0.0833], ["Si", 0.749, 0.7489, 0.0868], ["Si", 0.136, 0.3777, 0.0424], ["Si", 0.3688, 0.1222, 0.0454], ["Si", 0.1347, 0.8813, 0.0419], ["Si", 0.3703, 0.6186, 0.0358], ["Si", 0.6286, 0.3755, 0.0404], ["Si", 0.8784, 0.1216, 0.0457], ["Si", 0.6222, 0.8707, 0.0433], ["Si", 0.873, 0.6229, 0.044], ["Si", 0.0281, 0.2264, 0.0071], ["Si", 0.2371, 0.0267, 0.9948], ["Si", 0.9808, 0.7744, 0.0074], ["Si", 0.2722, 0.4636, 0.9884], ["Si", 0.4771, 0.2607, 0.0051], ["Si", 0.7745, 0.9741, 0.0051], ["Si", 0.5187, 0.7321, 0.9972], ["Si", 0.7317, 0.5243, 0.9975], ["O", 0.1085, 0.8874, 0.9187], ["O", 0.0484, 0.4821, 0.7362], ["O", 0.7549, 0.3904, 0.5503], ["O", 0.9855, 0.0302, 0.7113], ["Zr", 0.7322, 0.7893, 0.5271], ["O", 0.4936, 0.0302, 0.4813], ["P", 0.6637, 0.5757, 0.6531], ["O", 0.223, 0.5571, 0.6896], ["O", 0.2341, 0.7777, 0.7626], ["O", 0.917, 0.7567, 0.9067], ["P", 0.6908, 0.3868, 0.8244], ["O", 0.3569, 0.7826, 0.6996], ["O", 0.5304, 0.1061, 0.6451], ["O", 0.6196, 0.623, 0.4424], ["O", 0.3698, 0.4322, 0.7538], ["O", 0.161, 0.2914, 0.8859], ["O", 0.8493, 0.8277, 0.5776], ["O", 0.2197, 0.4901, 0.9423], ["O", 0.7318, 0.4731, 0.6797], ["P", 0.8487, 0.4984, 0.5537], ["O", 0.0821, 0.3882, 0.6636], ["O", 0.2226, 0.2437, 0.808], ["O", 0.1239, 0.1444, 0.4449], ["O", 0.6788, 0.0138, 0.8066], ["O", 0.1242, 0.1242, 0.9891], ["Zr", 0.3953, 0.5963, 0.7145], ["O", 0.6053, 0.098, 0.8971], ["O", 0.7895, 0.4915, 0.951], ["P", 0.6413, 0.1383, 0.9405], ["O", 0.0949, 0.062, 0.8606], ["Zr", 0.9039, 0.0154, 0.5935], ["O", 0.4247, 0.6653, 0.8612], ["P", 0.8929, 0.7108, 0.7924], ["O", 0.442, 0.1551, 0.7869], ["O", 0.3464, 0.1644, 0.8686], ["Zr", 0.2531, 0.9821, 0.8864], ["O", 0.2499, 0.4794, 0.52], ["O", 0.9701, 0.4764, 0.5321], ["O", 0.9604, 0.167, 0.8071], ["O", 0.714, 0.0292, 0.9604], ["O", 0.5286, 0.2487, 0.709], ["Zr", 0.5861, 0.3728, 0.5762], ["O", 0.9246, 0.1533, 0.633], ["O", 0.9722, 0.4842, 0.9018], ["O", 0.6108, 0.1916, 0.5757], ["O", 0.5254, 0.1623, 0.9677], ["O", 0.0651, 0.4307, 0.824], ["Zr", 0.9338, 0.6981, 0.6175], ["O", 0.1415, 0.0538, 0.6578], ["P", 0.3531, 0.4093, 0.5001], ["P", 0.8287, 0.0806, 0.5007], ["P", 0.1569, 0.9022, 0.5374], ["O", 0.3828, 0.8611, 0.4467], ["O", 0.4325, 0.4844, 0.4686], ["P", 0.1758, 0.7508, 0.8064], ["O", 0.503, 0.331, 0.6332], ["O", 0.9339, 0.023, 0.4734], ["Zr", 0.0565, 0.311, 0.7788], ["O", 0.9685, 0.2907, 0.9664], ["P", 0.0924, 0.5076, 0.6892], ["O", 0.0748, 0.9742, 0.5683], ["O", 0.328, 0.4005, 0.8524], ["Zr", 0.8739, 0.3329, 0.9179], ["O", 0.5433, 0.5955, 0.6788], ["Zr", 0.1443, 0.4914, 0.8798], ["P", 0.5877, 0.0722, 0.5999], ["O", 0.1402, 0.8536, 0.6992], ["O", 0.7672, 0.4218, 0.8642], ["O", 0.233, 0.9874, 0.5083], ["P", 0.9664, 0.102, 0.8493], ["O", 0.204, 0.8509, 0.8369], ["Zr", 0.111, 0.6224, 0.5178], ["O", 0.3031, 0.2963, 0.4748], ["P", 0.2631, 0.2722, 0.8538], ["Zr", 0.5258, 0.7809, 0.8904], ["Zr", 0.4156, 0.9133, 0.5256], ["O", 0.9043, 0.176, 0.8837], ["Zr", 0.4131, 0.5447, 0.8139], ["O", 0.2933, 0.0067, 0.9476], ["O", 0.3829, 0.3597, 0.9839], ["O", 0.7797, 0.61, 0.5343], ["O", 0.4307, 0.9426, 0.8654], ["O", 0.4876, 0.9997, 0.5775], ["O", 0.6973, 0.8485, 0.86], ["O", 0.9187, 0.2937, 0.7257], ["O", 0.033, 0.5775, 0.4622], ["O", 0.0733, 0.8119, 0.5131], ["O", 0.8768, 0.8726, 0.9897], ["O", 0.8842, 0.9788, 0.8461], ["P", 0.4752, 0.2296, 0.665], ["O", 0.7385, 0.9811, 0.5121], ["O", 0.2164, 0.621, 0.8172], ["O", 0.9771, 0.8875, 0.6467], ["O", 0.2657, 0.8305, 0.5587], ["O", 0.0659, 0.6632, 0.5797], ["O", 0.4453, 0.3675, 0.534], ["O", 0.716, 0.2547, 0.9423], ["O", 0.8677, 0.5267, 0.6008], ["O", 0.7638, 0.1842, 0.4742], ["O", 0.5515, 0.7915, 0.5274], ["O", 0.4801, 0.7903, 0.9517], ["O", 0.3028, 0.9913, 0.7353], ["O", 0.5831, 0.4765, 0.8215], ["P", 0.7631, 0.9223, 0.8271], ["O", 0.251, 0.6883, 0.4774], ["Zr", 0.847, 0.4616, 0.7279], ["O", 0.8181, 0.8362, 0.7909], ["O", 0.031, 0.7535, 0.7956], ["O", 0.129, 0.6758, 0.8926], ["O", 0.3379, 0.2183, 0.674], ["O", 0.0526, 0.7106, 0.9663], ["Zr", 0.3494, 0.2455, 0.742], ["P", 0.0527, 0.7608, 0.9198], ["P", 0.0586, 0.9586, 0.6786], ["O", 0.995, 0.5997, 0.6742], ["O", 0.879, 0.3811, 0.4442], ["O", 0.6439, 0.2569, 0.8299], ["O", 0.7925, 0.7766, 0.4679], ["O", 0.6204, 0.5279, 0.6099], ["O", 0.8628, 0.6452, 0.7523], ["O", 0.6259, 0.6281, 0.9905], ["P", 0.2693, 0.866, 0.723], ["O", 0.1632, 0.2436, 0.7314], ["O", 0.8833, 0.1322, 0.541], ["O", 0.4546, 0.6564, 0.7681], ["O", 0.7442, 0.6872, 0.65], ["Zr", 0.8126, 0.6043, 0.8935], ["O", 0.7072, 0.007, 0.6072], ["Zr", 0.0343, 0.2077, 0.6793], ["Zr", 0.5257, 0.102, 0.8357], ["O", 0.8589, 0.6409, 0.8311], ["O", 0.7708, 0.4067, 0.7843], ["O", 0.649, 0.6518, 0.9031]]}, "structure_after_r2scan": {"lattice_angstrom": [[10.88, 0.0, 0.0], [0.0, 10.88, 0.0], [0.0, 0.0, 31.651]], "sites_fractional": [["Si", 0.0214, 0.041, 0.4289], ["Si", 0.2323, 0.2377, 0.4293], ["Si", 0.974, 0.4903, 0.4255], ["Si", 0.276, 0.7585, 0.4331], ["Si", 0.4707, 0.98, 0.4327], ["Si", 0.7891, 0.2694, 0.4289], ["Si", 0.5134, 0.5254, 0.4255], ["Si", 0.7238, 0.7223, 0.4261], ["Si", 0.127, 0.3829, 0.3878], ["Si", 0.3699, 0.1217, 0.3883], ["Si", 0.1231, 0.873, 0.3944], ["Si", 0.3753, 0.6319, 0.3833], ["Si", 0.6238, 0.3673, 0.3913], ["Si", 0.8829, 0.1322, 0.3823], ["Si", 0.6223, 0.8807, 0.3896], ["Si", 0.8648, 0.6222, 0.3825], ["Si", 0.0081, 0.2576, 0.3419], ["Si", 0.2442, 0.9952, 0.3455], ["Si", 0.0003, 0.7526, 0.3457], ["Si", 0.2512, 0.5017, 0.3432], ["Si", 0.4986, 0.2467, 0.3456], ["Si", 0.7497, 0.0004, 0.3445], ["Si", 0.5041, 0.7566, 0.3428], ["Si", 0.7424, 0.4921, 0.3429], ["Si", 0.125, 0.125, 0.3008], ["Si", 0.375, 0.375, 0.3008], ["Si", 0.125, 0.625, 0.3008], ["Si", 0.375, 0.875, 0.3008], ["Si", 0.625, 0.125, 0.3008], ["Si", 0.875, 0.375, 0.3008], ["Si", 0.625, 0.625, 0.3008], ["Si", 0.875, 0.875, 0.3008], ["Si", 0.0, 0.0, 0.2578], ["Si", 0.25, 0.25, 0.2578], ["Si", 0.0, 0.5, 0.2578], ["Si", 0.25, 0.75, 0.2578], ["Si", 0.5, 0.0, 0.2578], ["Si", 0.75, 0.25, 0.2578], ["Si", 0.5, 0.5, 0.2578], ["Si", 0.75, 0.75, 0.2578], ["Si", 0.125, 0.375, 0.2148], ["Si", 0.375, 0.125, 0.2148], ["Si", 0.125, 0.875, 0.2148], ["Si", 0.375, 0.625, 0.2148], ["Si", 0.625, 0.375, 0.2148], ["Si", 0.875, 0.125, 0.2148], ["Si", 0.625, 0.875, 0.2148], ["Si", 0.875, 0.625, 0.2148], ["Si", 0.0, 0.25, 0.1719], ["Si", 0.25, 0.0, 0.1719], ["Si", 0.0, 0.75, 0.1719], ["Si", 0.25, 0.5, 0.1719], ["Si", 0.5, 0.25, 0.1719], ["Si", 0.75, 0.0, 0.1719], ["Si", 0.5, 0.75, 0.1719], ["Si", 0.75, 0.5, 0.1719], ["Si", 0.125, 0.125, 0.1289], ["Si", 0.375, 0.375, 0.1289], ["Si", 0.125, 0.625, 0.1289], ["Si", 0.375, 0.875, 0.1289], ["Si", 0.625, 0.125, 0.1289], ["Si", 0.875, 0.375, 0.1289], ["Si", 0.625, 0.625, 0.1289], ["Si", 0.875, 0.875, 0.1289], ["Si", 0.0044, 0.9977, 0.0871], ["Si", 0.2499, 0.2501, 0.0873], ["Si", 0.0037, 0.4976, 0.085], ["Si", 0.2536, 0.745, 0.0833], ["Si", 0.5001, 0.9989, 0.086], ["Si", 0.7497, 0.2502, 0.0854], ["Si", 0.498, 0.5003, 0.0834], ["Si", 0.7499, 0.7479, 0.087], ["Si", 0.1348, 0.3762, 0.042], ["Si", 0.3684, 0.1199, 0.0448], ["Si", 0.1336, 0.8799, 0.0423], ["Si", 0.3694, 0.6173, 0.0355], ["Si", 0.627, 0.3729, 0.0403], ["Si", 0.877, 0.1213, 0.0453], ["Si", 0.6221, 0.87, 0.0439], ["Si", 0.8734, 0.6209, 0.0438], ["Si", 0.0289, 0.2231, 0.0073], ["Si", 0.2344, 0.0234, 0.9954], ["Si", 0.9787, 0.7749, 0.008], ["Si", 0.2708, 0.4619, 0.9892], ["Si", 0.4746, 0.2602, 0.0047], ["Si", 0.7731, 0.9728, 0.0056], ["Si", 0.5205, 0.7303, 0.9986], ["Si", 0.73, 0.5226, 0.9986], ["O", 0.0964, 0.8875, 0.9156], ["O", 0.0436, 0.4784, 0.7346], ["O", 0.7472, 0.3938, 0.5488], ["O", 0.9768, 0.0241, 0.7114], ["Zr", 0.7319, 0.7932, 0.5267], ["O", 0.4946, 0.0318, 0.48], ["P", 0.6645, 0.5725, 0.6549], ["O", 0.2273, 0.5355, 0.6894], ["O", 0.2059, 0.7536, 0.7618], ["O", 0.9073, 0.7512, 0.9075], ["P", 0.682, 0.3836, 0.8263], ["O", 0.3418, 0.7699, 0.7013], ["O", 0.5475, 0.1109, 0.6481], ["O", 0.6177, 0.6222, 0.4421], ["O", 0.3682, 0.4299, 0.7564], ["O", 0.1579, 0.2876, 0.8857], ["O", 0.8546, 0.8279, 0.5761], ["O", 0.2165, 0.4888, 0.9426], ["O", 0.7359, 0.471, 0.681], ["P", 0.8432, 0.4997, 0.5528], ["O", 0.0724, 0.3822, 0.6627], ["O", 0.2238, 0.2436, 0.8079], ["O", 0.1222, 0.1446, 0.444], ["O", 0.6776, 0.0112, 0.8075], ["O", 0.1246, 0.1229, 0.9876], ["Zr", 0.3937, 0.5887, 0.7159], ["O", 0.603, 0.0939, 0.897], ["O", 0.7874, 0.487, 0.9519], ["P", 0.6377, 0.1337, 0.9407], ["O", 0.0954, 0.0597, 0.8584], ["Zr", 0.9066, 0.0119, 0.5916], ["O", 0.4182, 0.6669, 0.863], ["P", 0.884, 0.7023, 0.7952], ["O", 0.4392, 0.1421, 0.785], ["O", 0.3439, 0.1615, 0.8682], ["Zr", 0.2491, 0.9774, 0.8865], ["O", 0.2466, 0.4753, 0.5178], ["O", 0.9617, 0.4798, 0.5294], ["O", 0.9584, 0.164, 0.8064], ["O", 0.7084, 0.0242, 0.9608], ["O", 0.5255, 0.2707, 0.7071], ["Zr", 0.5803, 0.3716, 0.5758], ["O", 0.9239, 0.149, 0.6327], ["O", 0.9677, 0.478, 0.9012], ["O", 0.6251, 0.1953, 0.5786], ["O", 0.521, 0.1615, 0.9667], ["O", 0.0615, 0.4257, 0.8238], ["Zr", 0.9356, 0.694, 0.616], ["O", 0.1369, 0.0475, 0.6595], ["P", 0.3515, 0.4062, 0.4984], ["P", 0.8313, 0.0816, 0.4992], ["P", 0.1613, 0.9027, 0.537], ["O", 0.3824, 0.8611, 0.4463], ["O", 0.4319, 0.4825, 0.4677], ["P", 0.1671, 0.74, 0.8088], ["O", 0.4793, 0.3226, 0.6295], ["O", 0.9338, 0.021, 0.4717], ["Zr", 0.0573, 0.3072, 0.7788], ["O", 0.9691, 0.2873, 0.9662], ["P", 0.0916, 0.5012, 0.6879], ["O", 0.079, 0.9728, 0.5687], ["O", 0.3268, 0.3979, 0.8539], ["Zr", 0.872, 0.3255, 0.9187], ["O", 0.5478, 0.5949, 0.6823], ["Zr", 0.1403, 0.4889, 0.8816], ["P", 0.594, 0.0751, 0.6015], ["O", 0.1276, 0.8438, 0.6987], ["O", 0.7597, 0.4124, 0.866], ["O", 0.2346, 0.9913, 0.5085], ["P", 0.9657, 0.0984, 0.8484], ["O", 0.207, 0.8453, 0.8353], ["Zr", 0.1111, 0.6208, 0.5153], ["O", 0.3031, 0.2931, 0.4731], ["P", 0.2612, 0.2703, 0.8542], ["Zr", 0.5247, 0.78, 0.8922], ["Zr", 0.4194, 0.9233, 0.5263], ["O", 0.904, 0.1707, 0.8833], ["Zr", 0.4091, 0.5457, 0.8166], ["O", 0.2883, 0.9964, 0.9476], ["O", 0.3816, 0.3587, 0.9824], ["O", 0.7723, 0.6139, 0.5363], ["O", 0.4268, 0.9396, 0.8655], ["O", 0.4868, 0.0135, 0.5791], ["O", 0.6958, 0.8488, 0.8621], ["O", 0.9167, 0.2874, 0.7271], ["O", 0.0314, 0.5786, 0.4605], ["O", 0.0779, 0.8131, 0.5127], ["O", 0.8757, 0.8727, 0.9893], ["O", 0.8854, 0.9739, 0.8449], ["P", 0.4726, 0.2282, 0.6649], ["O", 0.7394, 0.9837, 0.5113], ["O", 0.2109, 0.612, 0.8205], ["O", 0.9715, 0.8848, 0.6459], ["O", 0.2708, 0.8329, 0.5582], ["O", 0.0661, 0.6607, 0.5781], ["O", 0.4423, 0.3635, 0.5328], ["O", 0.715, 0.2487, 0.9426], ["O", 0.8671, 0.5225, 0.6001], ["O", 0.7669, 0.1857, 0.4734], ["O", 0.5511, 0.7993, 0.5287], ["O", 0.4812, 0.7902, 0.953], ["O", 0.2837, 0.9709, 0.7415], ["O", 0.5808, 0.4802, 0.8231], ["P", 0.7606, 0.9192, 0.8282], ["O", 0.2503, 0.6857, 0.4758], ["Zr", 0.8424, 0.4531, 0.731], ["O", 0.8105, 0.8283, 0.7923], ["O", 0.0198, 0.7442, 0.8052], ["O", 0.119, 0.6738, 0.8922], ["O", 0.3418, 0.1928, 0.6768], ["O", 0.0503, 0.714, 0.9661], ["Zr", 0.35, 0.2448, 0.7429], ["P", 0.0437, 0.76, 0.9195], ["P", 0.0506, 0.9528, 0.6789], ["O", 0.0088, 0.6032, 0.6713], ["O", 0.881, 0.3806, 0.4431], ["O", 0.6269, 0.2566, 0.8303], ["O", 0.79, 0.7742, 0.4679], ["O", 0.6172, 0.519, 0.6131], ["O", 0.8664, 0.6388, 0.7538], ["O", 0.6274, 0.6278, 0.9889], ["P", 0.2518, 0.8493, 0.7255], ["O", 0.1646, 0.2419, 0.7308], ["O", 0.8883, 0.1309, 0.5396], ["O", 0.4432, 0.6562, 0.7698], ["O", 0.7442, 0.6836, 0.6495], ["Zr", 0.8052, 0.5968, 0.8956], ["O", 0.7082, 0.9997, 0.6063], ["Zr", 0.0289, 0.2018, 0.6796], ["Zr", 0.5194, 0.0948, 0.8358], ["O", 0.8379, 0.6302, 0.8319], ["O", 0.7636, 0.3989, 0.7862], ["O", 0.64, 0.6434, 0.9018]]}, "definitions": "The barrier for holes is the channel's valence edge less the insulator's, and that for electrons is the insulator's conduction edge less the channel's. By our own rule, the glass's valence edge passes over one filled level for every 20 anions, which in oxides usually puts it 0.2 to 0.7 eV under the highest, and with nitrogen can put it further. Its conduction edge passes over up to as many empty levels that are spread over fewer than ten atoms.", "run_times": ["r²SCAN and HSE06 on the channel's crystal in our DFT code (8 atoms): 26 s on 16 vCPUs (Intel Xeon).", "melt, quench and vibrations of the glass with PET-MAD, 6 runs (104 atoms): 822 to 900 s each on 4 vCPUs (Intel Xeon).", "r²SCAN relaxation of the glass in our DFT code, 6 runs (104 atoms): 122 to 902 s each on 16 vCPUs (AMD EPYC, Intel Xeon).", "levels of the glass in our DFT code, once with HSE06 and twice with dielectric-dependent PBE0, 6 runs (104 atoms): 188 to 591 s each on 16 vCPUs (AMD EPYC, Intel Xeon).", "melt and quench of the insulator on the channel with PET-MAD, 10 runs (221 atoms): 608 to 1,240 s each on 16 vCPUs (AMD EPYC, Intel Xeon).", "r²SCAN relaxation of the stack in our DFT code, 10 runs (221 atoms): 130 to 341 s each on 16 vCPUs (AMD EPYC, Intel Xeon)."]}